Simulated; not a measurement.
{"formula": "Ti6O2N", "space_group": "P-31m", "property": "electric field gradients and quadrupole couplings", "method": {"name": "r²SCAN", "program": "dft", "known_error": "In our tests on 74 crystals, 83 quadrupole couplings of various elements lay typically 10% from the measured ones, and within 25% four times in five, though small ones can be far off."}, "notes": ["The gradients are for atoms at rest. Vzz is the tensor's principal value of largest size. A coupling is the size of eQVzz/h, for the isotope's tabulated quadrupole moment Q (Stone, IAEA, INDC(NDS)-0833, 2021)."], "caution": "Some of these results are doubtful; see the notes after them.", "structure": {"cell": {"a": 5.139, "c": 4.765}, "sites": [["Ti", "6k", 0.3312, 0, 0.2562], ["O", "2c", "1/3", "2/3", 0], ["N", "1b", 0, 0, 0.5]], "relaxed_in": "r²SCAN", "starting_structure": "a calculated one, made by putting other elements into a structure from the Materials Project or the Crystallography Open Database and relaxing it with the learned potential PET-OMat"}, "values": {"sites": {"Ti": {"Vzz_1e21_V_per_m2": -3.09, "asymmetry": 0.0, "isotope": "49Ti", "quadrupole_coupling_size_MHz": 18.5, "highest_NQR_line_MHz": 3.96}, "O": {"Vzz_1e21_V_per_m2": -0.59, "asymmetry": 0.0, "isotope": "17O", "quadrupole_coupling_size_MHz": 0.368, "highest_NQR_line_MHz": 0.11}, "N": {"Vzz_1e21_V_per_m2": -0.37, "asymmetry": 0.0, "Vzz_axis": "along c", "isotope": "14N", "quadrupole_coupling_size_MHz": 0.184, "highest_NQR_line_MHz": 0.138}}}, "ground_state": {"method": "r²SCAN", "program": "dft", "energy_above_hull_meV_per_atom": 23, "magnetic_order": "none"}, "notes_on_the_results": {"notes": ["By Löwdin's projections, N's p orbital along the axis of Vzz holds 1.42 electrons, and the two across it 1.41 each on average. These counts move charge from anions to cations, so they compare only between sites with like neighbours, and to about 0.03 electron. In our tests an imbalance of under 0.2 electron followed the gradient poorly.", "At Ti and O, a coarser mesh of k-points may change the gradient by up to a quarter, or by 0.04 × 10²¹ V/m² where it is small.", "The remaining notes are on the crystal's structure and ground state.", "Another structure of this formula, one from Alexandria in space group Pnnm, lies 12 meV per atom below the crystal."]}, "run_times": {"this_property": ["r²SCAN single point with electric field gradients, 2 runs (9 atoms): 9 s (2,366 k-points) and 14 s (4,050 k-points) on 16 vCPUs (AMD EPYC).", "r²SCAN single point (9 atoms, 1,100 k-points): 14 s on 4 vCPUs (AMD EPYC).", "Together these used 7.1 vCPU-minutes."]}}